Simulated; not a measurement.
{"formula": "CaMnO3", "space_group": "Cmcm", "property": "a calculation that gave no result", "of": {"calculation": "magnetocrystalline anisotropy", "settings": {"functional": "r2SCAN", "self-consistent": false}}, "method": {"name": "magnetocrystalline anisotropy, for the crystal as relaxed in r²SCAN+U (U = 1.7 eV on Mn)", "program": "dft"}, "notes": ["The remaining notes are on the crystal's structure and ground state.", "In our tests on oxides, the gap in r²SCAN with a U missed measured ones by 0.5 eV on average, and was about as often too wide as too narrow.", "r²SCAN+U can choose the wrong magnetic order, or give one to a crystal that really has none."], "caution": "The crystal's structure or ground state is in some doubt; see the notes after the results.", "structure": {"cell": {"a": 7.403, "b": 7.466, "c": 7.461}, "sites": [["Ca", "4c", 0, 0.0133, 0.25], ["Ca", "4c", 0, 0.5148, 0.25], ["Mn", "8d", 0.25, 0.25, 0], ["O", "8e", 0.2088, 0, 0], ["O", "8f", 0, 0.2891, 0.0409], ["O", "8g", 0.208, 0.7483, 0.25]], "relaxed_in": "r²SCAN+U (U = 1.7 eV on Mn)", "starting_structure": "a calculated one from the Open Quantum Materials Database"}, "ground_state": {"method": "r²SCAN+U", "program": "dft", "energy_above_hull_meV_per_atom": 21, "magnetic_order": "antiferromagnetic"}, "notes_on_the_results": {"notes": ["The anisotropy is not settled, since the spins' response to spin–orbit coupling comes out unstable. An unstable response may be the method's fault, or the calculated collinear order may be no minimum.", "The remaining notes are on the crystal's structure and ground state.", "Another structure of this formula, one from the Materials Project in space group Pnma, lies 9 meV per atom below the crystal."]}, "run_times": {"this_calculation": ["r²SCAN single point with force-theorem magnetic anisotropy, stopped by an error, 3 runs (40 atoms, 3×3×3 k-mesh, spin-polarised): 25 s to 1.7 min each on 16 vCPUs, summing to 3.1 min."]}}